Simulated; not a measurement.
{"formula": "Sn3F8", "space_group": "P2_1/c", "property": "point defect", "of": {"defect": "O on F's site", "site": ["F", "4e", 0.3052, 0.0408, 0.1441]}, "method": {"name": "DD-RSH-CAM supercell at one k-point, with the atoms held where r²SCAN+rVV10 left them after a search in PBEsol, and corrected for its size", "program": "VASP 6.6.1, with our DFT code for the band gap and the permittivities, and pydefect 0.10.1 for the correction", "known_error": "Four deep acceptors' levels were 0.4 to 1.2 eV deeper than measured."}, "notes": ["Charges from +1 to −1 were calculated, in a supercell of 88 atoms whose images lie 10.6 Å apart. There, at one mean-value k-point, away from Γ, VASP relaxed twelve defect structures with PBEsol, and then, with r²SCAN+rVV10, the best at each charge that the defect held. A relaxation stops, often at its first step in the second functional, once it is predicted to gain under 4 meV more in the first or 8 meV in the second, and that gain is counted. One that runs out of steps may have up to 50 meV left. The size correction (after Kumagai and Oba) uses a static permittivity of 7 to 25 by axis. Of three sites it is on the one that is lowest at a charge of −1, by 0.12 and 0.22 eV in PBEsol. Its other charges were started only there, and on another site its levels may differ. Of the four sites that F has, only three were calculated.", "VASP then ran DD-RSH-CAM on four of the defect's structures and on the perfect cell, with the atoms held. Those are the states that were stable in r²SCAN or might become so, and the hybrid hasn't tested any other charge. The valence-band top is the perfect cell's highest level, moved by r²SCAN's step from its k-point to the true top, and the gap of 6.2 eV is DD-RSH-CAM's by our DFT code. These values leave out spin–orbit coupling, which hardly changes the ground state's gap. DD-RSH-CAM's share of exact exchange falls from 100% at short range to 34% at long range, which is the inverse of the crystal's electronic permittivity, and is half way between at 0.4 Å.", "Only the nearest neighbours are listed, so longer bonds may be left out.", "In our tests on seven alkali halides, DD-RSH-CAM's gap was within 0.45 eV of the measured one in five, and 0.8 and 1.3 eV too wide in the two fluorides. So this gap may be too wide, and levels may lie nearer one edge or both than is given.", "The remaining notes are on the crystal's structure and ground state.", "The gap of a halide in r²SCAN+rVV10 is typically 25 to 35% too narrow, by our tests."], "caution": "Some of these results are doubtful; see the notes after them.", "structure": {"cell": {"a": 5.044, "b": 5.278, "c": 13.371, "beta": 112.07}, "sites": [["Sn", "2a", 0, 0, 0], ["Sn", "4e", 0.3165, 0.0501, 0.3326], ["F", "4e", 0.086, 0.1115, 0.753], ["F", "4e", 0.1114, 0.1813, 0.4458], ["F", "4e", 0.2696, 0.6917, 0.4551], ["F", "4e", 0.3052, 0.0408, 0.1441]], "relaxed_in": "r²SCAN+rVV10", "starting_structure": "a calculated one from the Materials Project"}, "values": {"host_band_gap_eV": 6.17, "stable_charges": [1, -1], "transition_levels": [{"charges": "+1/-1", "above_valence_band_eV": 2.44, "below_conduction_band_eV": 3.73}]}, "ground_state": {"method": "r²SCAN+rVV10", "program": "our DFT code", "energy_above_hull_meV_per_atom": 0, "magnetic_order": "none"}, "notes_on_the_results": {"notes": ["As the Fermi level rises through the gap, the defect's charge goes from +1 to −1. (+1/−1) lies 2.44 eV above the valence-band top and 3.73 eV below the conduction-band bottom. It takes more than one electron at once (negative U), and there the charge 0 lies 0.15 eV higher.", "Counting from the valence-band top, the study from r²SCAN+rVV10's energies, in HSE06's gap of 4.5 eV, has (+1/0) unsettled at 0.86 eV; (0/−1) at 1.92 eV. That puts (0/−1) 2.58 eV below HSE06's conduction-band bottom. That study's energy at a charge of 0 isn't plain r²SCAN's, whose self-interaction tends to spread a carrier. The trapped hole's energy is taken from its orbital, as calculated in the same structure without that carrier.", "At a charge of −1, it has 2 Sn at 1.97 to 2.14 Å, where F had 1 Sn at 1.98 Å, and lies 0.4 Å off the site. At a charge of +1, it has 2 Sn at 1.94 to 2.02 Å, where F had 1 Sn at 1.98 Å, and lies 1.4 Å off the site, and one F atom has moved 1.1 Å towards the defect's site.", "At a charge of +1, DD-RSH-CAM leaves a force of 1.0 eV/Å, net of any in the perfect cell, on an atom, so that state might gain up to some tenths of an eV by relaxing. With self-interaction taken out, the study in r²SCAN traps a hole 1.92 eV from the valence-band top, at a charge of 0. Methods can differ by half an eV or more on such a carrier, even on one structure."]}, "run_times": {"this_property": ["Our DFT code, r²SCAN DFPT permittivity and Born charges with their ground state (22 atoms, 32 k-points, further k-points of its own for the field's response): 28 s on 16 vCPUs (AMD EPYC).", "Our DFT code, RPA@r²SCAN dielectric matrix at one q-point with its ground state (22 atoms, 4 k-points, 1,376 empty bands, 150 eV screening cutoff): 68 s on 16 vCPUs (Intel Xeon).", "Our DFT code, DD-RSH-CAM single point (22 atoms, 18 k-points): 62 s on 16 vCPUs (Intel Xeon).", "Our DFT code, DD-RSH-CAM's screened stand-in single point with band energies (22 atoms, 18 k-points, bands at 4 k-points): 2.2 min on 16 vCPUs (Intel Xeon).", "Our DFT code, r²SCAN single point (22 atoms, 32 k-points): 10 s on 4 vCPUs (AMD EPYC).", "Our DFT code, r²SCAN single point (22 atoms, 120 k-points): 9 s on 16 vCPUs (AMD EPYC).", "Our DFT code, r²SCAN single point with band energies, 2 runs (22 atoms, 32 k-points): 7 s (bands at 31 k-points) and 12 s (bands at 90 k-points) on 16 vCPUs (AMD EPYC).", "Our DFT code, r²SCAN single point with band energies (22 atoms, 60 k-points, bands at 4 k-points): 14 s on 4 vCPUs (AMD EPYC 9R45).", "Our DFT code, HSE06 single point with band energies (22 atoms, 18 k-points, bands at 4 k-points): 97 s on 16 vCPUs (Intel Xeon).", "Our DFT code, r²SCAN DFPT Γ-point phonons, permittivity and Born charges with their ground state (22 atoms, 32 k-points, further k-points of its own for the field's response): 2.0 min on 4 vCPUs (Intel Xeon 6975P-C).", "pydefect, finite-size charge corrections, 26 runs: 2 to 5 s each on 4 vCPUs (AMD EPYC), summing to 73 s.", "Its runs, timed or not, include those on the perfect crystal, and the semilocal search for the defect's structures."]}}